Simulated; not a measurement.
{"formula": "TiTaNbW", "space_group": "F-43m", "property": "Bader charges", "method": {"name": "r²SCAN, with Bader's analysis of the density", "program": "our DFT code", "known_error": "In our tests on over 100 crystals, our DFT code's and VASP's mean charges of an element differed by 0.01 e in the median, and by about 0.3 e at most, in perchlorates, where our DFT code's match a calculation with all the electrons."}, "notes": ["A Bader charge is not an oxidation state: in a salt it's usually smaller, and in an alloy it also counts how the atoms share the space.", "Our own script averages the atoms' charges, and gives any maximum of the density on a bond between two like atoms of a non-metal or metalloid to those atoms.", "Electrons between the atoms, as in an electride, count as an atom's unless the density has a maximum there.", "The values leave out spin–orbit coupling.", "The remaining notes are on the crystal's structure and ground state.", "r²SCAN can give a metal moments that are too large, or that the real one lacks, and can choose the wrong order."], "caution": "The crystal's structure or ground state is in some doubt; see the notes after the results.", "structure": {"cell": {"a": 6.494}, "sites": [["Ti", "4a", 0, 0, 0], ["Ta", "4c", 0.25, 0.25, 0.25], ["Nb", "4d", 0.75, 0.75, 0.75], ["W", "4b", 0.5, 0.5, 0.5]], "relaxed_in": "r²SCAN", "starting_structure": "a calculated one from the Alexandria database"}, "values": {"mean_charges_e": {"Ti": 1.01, "Ta": 0.04, "Nb": 0.33, "W": -1.39}, "mean_basin_volumes_Å3": {"Ti": 11.0, "Ta": 18.3, "Nb": 16.5, "W": 22.6}}, "ground_state": {"method": "r²SCAN", "program": "our DFT code", "energy_above_hull_meV_per_atom": 51, "magnetic_order": "antiferromagnetic"}, "notes_on_the_results": {"notes": ["The remaining notes are on the crystal's structure and ground state.", "In its magnetic order, a distortion strains the crystal by up to 0.9%, which is averaged out in the structure that is given."]}, "run_times": {"this_property": ["Our DFT code, r²SCAN single point with Bader charges (8 atoms, 1,728 k-points, spin-polarised): 72 s on 16 vCPUs (AMD EPYC)."]}}